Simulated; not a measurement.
{"property": "XPS core-level shifts at a defect", "host": "monoclinic HfO₂", "formula": "HfO2", "space_group": "P2_1/c", "defect": "As on a site of Hf", "symbol": "As_Hf(-1)", "charge": -1, "series": ["Core-level shifts of As in monoclinic HfO₂", "Core-level shifts of the host's atoms around a guest on a site of Hf in monoclinic HfO₂"], "method": "Every value is calculated by DFT, and not measured, in the plane-wave PAW program VASP 6.6.1. The cell has 144 sites, on a lattice from r²SCAN in our DFT code, with one mean-value k-point, a cutoff of 410 eV and the PAW files As_GW, Hf_sv_GW and O. The start is the lowest state of this charge in an earlier search of many sites, shapes and spins, in r²SCAN and HSE06. Its relaxation is in the meta-GGA r²SCAN, as a closed shell. That state's bonds, charges and core levels are used to choose at most three atoms, within 5.5 Å of the defect. On that structure, r²SCAN, the screened hybrid HSE06 and the GGA PBEsol give each one's binding energy as the difference of two total energies (ΔSCF), without and with a whole core hole. Its electron leaves the cell, the valence electrons relax, and the atoms and the other core electrons are held. The hole has no spin, and there is no spin–orbit coupling. Such an energy holds a constant of the PAW file, so only its shift is given, from a reference in the same supercell. Our own code aligns each cell with the perfect one by its far atoms' core levels, and takes out the potential of a charged defect's images, as Kumagai and Oba's point charges (Phys. Rev. B 89, 195205) in the crystal's calculated static permittivity. Bader charges are from critic2, with the smooth valence density summed in the whole density's basins, so they can differ from all-electron ones. The warm-ups start from neutral atoms' density, which in a charged cell draws a harmless warning from VASP's mixer (BRMIX).", "definitions": "A positive shift is to a higher binding energy. It's that between two peaks of one sample, with one Fermi level, in the limit of few defects. A defect that moves the Fermi level also moves all the peaks together, which isn't counted. A charged defect's own potential is counted, with no screening by free carriers or by a nearby defect of the other sign. The initial-state part is from the Kohn–Sham core level in the ground state, and the screening part is the rest, which is negative where the electrons screen the hole better than at the reference. The final state is the one that an SCF with a closed shell reached, and there are no satellites, widths or intensities. Few atoms lie beside a dilute defect, so a shift doesn't show that its peak could be seen. A small v is a vacancy.", "lab_check": "This method missed its lab check, whose mark was a mean miss of 25%. On 36 shifts of a host's atom with one or two known bonds changed, r²SCAN's mean miss was 0.63 eV, or 56% of the measured shifts' mean size (59% in HSE06 and 52% in PBEsol). Of the 34 that were measured at 0.3 eV or more, it gave 33 the right sign and 1 almost no shift, but it gave the smaller shift of Si–H in silicon the wrong sign. All are lines of O, C, Si, Ge or As, so no metal's line was checked, and none was measured at a lone defect in a bulk crystal. They are of the same bond at a surface, at an interface or in a film, where its strain, screening and charge differ. Our shift was too large in 13 of the 14 where our defect was charged (mostly O–H), and too small in 15 of the 22 where it was neutral. On 6 shifts between two forms of a guest, mostly in heavily doped or implanted samples, r²SCAN's mean miss was 2.55 eV (89%), with every sign right. Most of that miss is from two shifts in SiO₂ between forms of opposite charge, which it made about 2.5 times too large.", "known_error": "In our tests in r²SCAN, a cell about twice as large moved 35 shifts at 16 charged defects by a mean 0.02 eV (1.5% of their mean size) and at most 0.08, and 12 shifts at 6 neutral ones by a mean 0.04 eV (6%) and at most 0.15, at a deep defect in silicon. A cutoff of 600 eV with harder PAW files for the light elements moved 20 shifts by a mean 0.01 eV (0.7%). Like atoms' core levels in the perfect cells differ by up to 0.04 eV, and mostly by under 0.01, so a shift of under 0.1 eV means little. Searching 47 defects again, with three times the random moves, found a state that was over 0.1 eV lower at 5 of their 154 stable charges (3%), all in oxides.", "notes": ["This PAW file for As freezes the shallow 3d shell that holds the hole, which can put its shifts off, above all beside O or F. "], "lines": [{"line": "As 3d", "atom": "As1", "which": "the defect's own As", "neighbours_in_r²SCAN": "3 O at 1.83 to 1.87 Å", "Bader_charge_in_r²SCAN_e": 1.82, "against": "the line of As_Hf(+1) in the same crystal", "shift_eV": {"r²SCAN": -1.82, "HSE06": -1.79, "PBEsol": -1.67}, "agreement_between_methods": "The three methods agree on the sign. They span 0.15 eV, or 9% of their mean size.", "parts_in_r²SCAN_eV": {"initial_state": -2.44, "screening": 0.62}, "alignment_and_images_included_in_r²SCAN_eV": -0.35, "reference_sites_in_r²SCAN": [{"neighbours": "6 O at 1.81 to 2.04 Å", "Bader_charge_e": 2.66}]}, {"line": "O 1s", "atom": "O4", "which": "the O whose bonds the defect changes most, or one of several such, which is on or near a site of its own, 1.9 Å from the nearest part of the defect", "neighbours_in_r²SCAN": "1 As at 1.87 Å and 2 Hf at 2.11 to 2.12 Å", "Bader_charge_in_r²SCAN_e": -1.27, "against": "the line of O on the same kind of site in the perfect crystal", "shift_eV": {"r²SCAN": 0.4, "HSE06": 0.4, "PBEsol": 0.35}, "shift_from_the_mean_line_of_all_its_sites_eV": {"r²SCAN": 0.16, "HSE06": 0.14, "PBEsol": 0.11}, "agreement_between_methods": "The three methods agree on the sign. They span 0.05 eV, or 13% of their mean size.", "parts_in_r²SCAN_eV": {"initial_state": 0.51, "screening": -0.11}, "alignment_and_images_included_in_r²SCAN_eV": -0.22, "reference_sites_in_r²SCAN": [{"share": 0.5, "neighbours": "4 Hf at 2.14 to 2.25 Å", "Bader_charge_e": -1.35, "shift_from_the_mean_eV": 0.24}, {"is_this_atom's": true, "share": 0.5, "neighbours": "3 Hf at 2.04 to 2.14 Å", "Bader_charge_e": -1.29, "shift_from_the_mean_eV": -0.24}]}, {"line": "O 1s", "atom": "O7", "which": "of the O at and around the defect, the one with the largest initial-state shift, which is on or near a site of its own, 2.6 Å from the nearest part of the defect", "neighbours_in_r²SCAN": "3 Hf at 2.08 to 2.13 Å and 1 As at 2.60 Å", "Bader_charge_in_r²SCAN_e": -1.3, "against": "the line of O on the same kind of site in the perfect crystal", "shift_eV": {"r²SCAN": -0.9, "HSE06": -0.93, "PBEsol": -0.83}, "shift_from_the_mean_line_of_all_its_sites_eV": {"r²SCAN": -0.66, "HSE06": -0.67, "PBEsol": -0.59}, "agreement_between_methods": "The three methods agree on the sign. They span 0.10 eV, or 11% of their mean size.", "parts_in_r²SCAN_eV": {"initial_state": -0.78, "screening": -0.12}, "alignment_and_images_included_in_r²SCAN_eV": -0.22, "reference_sites_in_r²SCAN": [{"is_this_atom's": true, "share": 0.5, "neighbours": "4 Hf at 2.14 to 2.25 Å", "Bader_charge_e": -1.35, "shift_from_the_mean_eV": 0.24}, {"share": 0.5, "neighbours": "3 Hf at 2.04 to 2.14 Å", "Bader_charge_e": -1.29, "shift_from_the_mean_eV": -0.24}]}], "structure_in_r²SCAN": {"shape": "One As lies 0.38 Å from a 7-fold site of Hf, with 3 O at 1.83 to 1.87 Å.", "largest_force_eV_per_Å": 0.02, "triplet_above_the_closed_shell_at_this_structure_and_k_point_eV": 4.1, "nearest_and_most_shifted_atoms": {"columns": "atom, x, y and z (Å from the defect's middle), Bader charge (e), and initial-state shift (eV; As 3d, Hf 4f and O 1s) from its own site in the perfect crystal, or for one of the defect's own atoms from its reference", "rows": ["As1 0.000 0.000 0.000 +1.82 -2.44", "O2 0.854 -1.398 -0.820 -1.27 +0.40", "O3 1.490 1.062 0.148 -1.27 +0.51", "O4 0.453 -0.621 1.707 -1.27 +0.51", "O5 -2.056 -1.152 1.008 -1.31 -0.67", "O6 -1.546 1.745 1.149 -1.30 -0.60", "O7 -1.083 1.676 -1.671 -1.30 -0.78", "O8 -1.587 -1.080 -1.887 -1.31 -0.73", "Hf9 2.184 0.528 2.106 +2.63 -0.03", "Hf10 -0.838 -2.088 2.501 +2.65 -0.14", "Hf11 0.043 -2.060 -2.735 +2.65 -0.21", "O12 3.216 -1.046 0.870 -1.35 -0.09", "O13 0.934 1.993 2.759 -1.31 -0.08", "Hf14 -2.538 -2.456 -0.539 +2.65 -0.30", "Hf15 -2.976 0.506 2.041 +2.65 -0.33", "Hf16 2.579 -2.527 -0.544 +2.64 -0.09", "O17 -3.408 1.951 -2.413 -1.29 -0.41"]}, "references": {"As_Hf(+1)": "One As lies on a 7-fold site of Hf, with 6 O at 1.81 to 2.04 Å."}, "primitive_cell_Å": ["5.1136 0.0000 -0.0068", "0.0000 5.1816 0.0000", "-0.8647 0.0000 5.2237"], "supercell_matrix": [[-1, 2, -1], [1, 2, 1], [2, -1, -1]], "nearest_image_Å": 12.4}, "run_times": ["r²SCAN relaxation in VASP, with core levels and a triplet's single point, 2 runs (144 atoms): 1,269 to 1,531 s each on 16 vCPUs (AMD EPYC).", "r²SCAN relaxation of the perfect cell in VASP, with core levels and Bader charges (144 atoms): 341 s on 16 vCPUs (AMD EPYC).", "r²SCAN single point in VASP, and its Bader charges in critic2, 3 runs (144 atoms): 192 to 449 s each on 16 vCPUs (AMD EPYC).", "r²SCAN single points without a core hole and with each, in VASP, from a semilocal warm-up, 3 runs (144 atoms): 549 to 891 s each on 16 vCPUs (AMD EPYC).", "HSE06 single point without a core hole, in VASP, from a semilocal warm-up, 3 runs (144 atoms): 1,096 to 1,993 s each on 16 vCPUs (AMD EPYC, Intel Xeon).", "HSE06 single point with a core hole, in VASP, from a semilocal warm-up, 6 runs (144 atoms): 1,044 to 1,715 s each on 16 vCPUs (AMD EPYC, Intel Xeon).", "PBEsol single points without a core hole and with each, in VASP, from a semilocal warm-up, 3 runs (144 atoms): 261 to 549 s each on 16 vCPUs (AMD EPYC, Intel Xeon).", "PBEsol single point without a core hole, in VASP, from a semilocal warm-up (144 atoms): 222 s on 16 vCPUs (AMD EPYC)."]}